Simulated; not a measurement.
{"formula": "MgAl2O4", "space_group": "Fd-3m", "property": "the elastic constants, and the bulk, shear and Young's moduli", "method": {"name": "small strains, starting from the crystal as relaxed in r²SCAN+D3", "program": "our DFT code", "run_in": "r²SCAN+D3", "as_run": ["Our DFT code strained the relaxed crystal, in r²SCAN+D3."], "in_general": "The cell is strained slightly along each independent direction, its atoms are relaxed, and the elastic constants are read from the stresses, in the ground state's own method and magnetic order. The moduli are Hill's means for a dense polycrystal at 0 K. They say how a perfect crystal gives at first, and nothing of when it yields or breaks. Our DFT code, VASP or ABINIT gives the forces and stresses, and our own scripts fit the constants to them. Outside our DFT code they also relax the atoms, and they correct VASP's stress for its cutoff."}, "notes": ["Our DFT code strained the relaxed crystal, in r²SCAN+D3."], "values": {"bulk_modulus_in_GPa": 204, "shear_modulus_in_GPa": 107, "Young's_modulus_in_GPa": 274}, "structure": {"origin_choice": 2, "cell": {"a": 8.059}, "sites": [["Mg", "8a", 0.125, 0.125, 0.125], ["Al", "16d", 0.5, 0.5, 0.5], ["O", "32e", 0.2635, 0.2635, 0.2635]], "relaxed_in": "r²SCAN+D3", "starting_structure": "a measured one from the Crystallography Open Database"}, "notes_on_the_results": {"notes": ["Elastic constants in GPa (atoms relaxed under strains of about 1%): C₁₁ = 287, C₁₂ = 163, C₄₄ = 156.", "A polycrystal, by Hill's mean: bulk modulus 204 GPa, shear modulus 107 GPa, Young's modulus 274 GPa, Poisson's ratio 0.28."]}, "run_times": {"this_calculation": ["Our DFT code, r²SCAN+D3 relaxation in a fixed cell for the elastic constants, 3 runs (14 atoms, 5×5×5 k-mesh): from 3 s (1 step) to 19 s (5 steps) on 4 vCPUs (Intel Xeon), summing to 40 s."]}}